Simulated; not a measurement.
{"fragment": "HCOOH", "formula": "CH2O2", "covered_by": "acac*, 3 in the cell, or 1.8 a nm²", "abbreviations": {"acac": "acetylacetonate, C5H7O2"}, "face": "Mo(321)", "about": "Part of a network of reactions for the thermal atomic layer deposition of Mo on itself. The slab was cut from the crystal at rev-vdW-DF2's lattice (a = 3.149 Å), and is 8.2 Å thick, with its lowest 45% of atoms held. It has narrow (110) terraces, between close-packed steps. In rev-vdW-DF2's tests of this slab with Cl, CO and an adatom, a finer k-mesh than the energies' moved an energy of adsorption by up to 0.02 eV (0.9%), a wider cell (where the site was the same) by 0.010 eV (0.5%), and more held layers by 0.007 eV (0.4%), where the percentages are of those energies' mean size.", "method": "Plane-wave PAW DFT in our DFT code. rev-vdW-DF2 made the structures and vibrations, from starts that learned potentials proposed, and r²SCAN+rVV10, optB88-vdW and RPBE are single points on those structures. optB88-vdW is close kin to rev-vdW-DF2, so their agreement shows little. RPBE has no dispersion, so it binds large fragments too weakly, to the slab and to each other. A star marks what is adsorbed. Energies are electronic, with no zero-point energy unless they say so. PET-MAD ran with D3 dispersion. The slab is Mo99, with its lowest 45 atoms held, in a cell of 1.67 nm² by 27.5 Å, with a dipole correction. Its k-mesh is 2×2 shifted for structures and 2×2 shifted for energies, which are extrapolated from a Gaussian smearing of 0.2 eV. Each energy had a search for lower electronic states. rev-vdW-DF2's also tested for a magnet, and the other methods have spin only where it found one. In a bond or a structure the slab's atoms are marked (s) and the layer's (l), and z is from the slab's highest atom under the layer alone. Atoms count as bonded within 1.22 times the sum of their covalent radii plus 0.1 Å, and hollows of different stacking aren't told apart. Wavenumbers are with the slab held still, so by the reduced mass the stretch of a bond to one of its atoms is too low, by up to about half where that atom is much the lighter. The layer is held still too, so the stretch of a heavy atom's bond to one of its light atoms can be several times too low. The layer's copies are spectators, and whatever the equation names is added to them. Every structure has that same count, which stay whole on the slab but are arranged anew, and its energy is taken against the layer alone, as its own search arranged it, which needn't be the lowest way. What is added can squeeze the spectators into the rest of a small cell, which can cost more than on a wide face at this coverage. Only a metal atom that is added, bare or in a complex, may bond to spectators, and not if one of its ligands is their like. Any other bond to one counts as another species, and so as another step. Whether such a layer would form, or last at a process's temperature, isn't tested here.", "the_layer_alone_in_rev-vdW-DF2": {"copies_by_their_bonds": {"C to 1 Mo; C to 2 Mo (×2); O to 2 Mo (×2)": 2, "O to 2 Mo (×2)": 1}}, "known_errors": ["Against 9 binding energies of H, O and small molecules on Ru, Rh and Ir, derived from measurements, the mean absolute error was 0.33 eV (29% of the mean size) in rev-vdW-DF2, 0.49 (43%) in r²SCAN+rVV10, 0.33 (29%) in optB88-vdW and 0.29 (25%) in RPBE. In rev-vdW-DF2, all of them were too strong. RPBE's error is mostly that of NH₃ and two alkanes, which it binds too weakly or not at all. In rev-vdW-DF2, 7 differences between them of over 0.2 eV (0.61 on average) were 25% off, and 100% had the right sign. So rev-vdW-DF2 missed our pass mark (0.2 eV and 25%, with differences under 50% off and 85% right in sign). Trends between faces are barely tested. No measured case had a halogen, a precursor or a large ligand, or was on Mo or a compound.", "That check is of clean faces. Among spectators only two values were checked, water's binding among O on Ru and CO's barrier to burning among O on Rh (with 0.44 of a layer, against the measured 0.5), and the mean absolute error was 0.18 eV (20% of the mean size) in rev-vdW-DF2, 0.33 (37%) in r²SCAN+rVV10, 0.18 (21%) in optB88-vdW and 0.27 (30%) in RPBE. These are too few for a pass.", "A lower arrangement may exist. A fragment that is no step's reactant has seldom had such a start.", "Of 161 random states and tops on covered faces, a search twice as long from another seed found one lower by over 0.1 eV for 29 (18%), by 1.12 eV at most, and only a higher one for 25. It found one for 1 of the 2 that had none.", "In 14 random cases with no spin in the narrower cells, VASP's r²SCAN+rVV10 gave the saddles' heights over their two ends within 0.008 eV of this program's on average (1.0% of their mean size), and 0.04 eV at worst."], "search": "The learned potential PET-MAD relaxed 65 starts, and then 32 changes to the lowest. Some were set aside, as it broke up (1 start). Another learned potential relaxed the lowest again. DFT relaxed 4 of the proposed structures.", "reaction": "HCOOH(g) → HCOOH*", "its_energy_eV": {"covered": {"rev-vdW-DF2": -1.76, "r²SCAN+rVV10": -2.07, "optB88-vdW": -1.78, "RPBE": -0.88, "range": "1.19 eV, 73% of their mean size (0.31 eV without RPBE)", "signs": "agree"}, "clean": {"rev-vdW-DF2": -1.76, "r²SCAN+rVV10": -2.05, "optB88-vdW": -1.76, "RPBE": -1.07}}, "rise_from_the_clean_face_eV": {"rev-vdW-DF2": 0.0, "r²SCAN+rVV10": -0.02, "optB88-vdW": -0.02, "RPBE": 0.18, "range": "0.20 eV, of values near zero (0.02 eV without RPBE)", "signs": "too near zero to tell"}, "in_rev-vdW-DF2": {"bonded": "O to 1 Mo (×2); C to 2 Mo", "bonded_on_the_clean_face": "O to 1 Mo (×2); C to 2 Mo", "bonds_to_the_slab_Å": {"O1–Mo(s)": [2.01], "C2–Mo(s)": [2.27, 2.36], "O4–Mo(s)": [2.29]}, "own_bonds_Å": {"O1–C2": 1.35, "C2–H3": 1.1, "C2–O4": 1.47, "O4–H5": 0.99}, "bader_charge_e": -0.84, "bader_charges_e": {"O1": -1.07, "C2": 0.66, "H3": 0.05, "O4": -1.04, "H5": 0.56}, "work_function_eV": {"the_layer_alone": 3.55, "with_it": 3.63}, "wavenumbers_cm-1": "70 124 147 257 402 425 504 559 778 1007 1046 1190 1303 2948 3446", "to_the_nearest_spectators_Å": ["O4–H(l) 2.85", "O1–H(l) 3.68", "H3–C(l) 4.91"], "structure_Å": "O1 0.00 0.00 1.95; C2 -0.87 -1.02 1.80; H3 -0.70 -1.89 2.46; O4 -2.28 -0.68 1.97; H5 -2.39 0.26 1.68; Mo(s) 0.42 -0.22 -0.01; Mo(s) -1.97 -1.62 -0.10; H(l) -5.07 -0.07 2.14; H(l) 0.28 3.65 2.31; C(l) 1.64 -6.12 3.35"}, "notes": ["Some of the clean face's values are from a cell of another width."], "run_times": ["a search for a fragment's layers with the learned potential PET-MAD (225 atoms): 10,186 s on 16 vCPUs (AMD EPYC).", "anneals by molecular dynamics, and relaxations with a learned potential, and not DFT (141 atoms): 88 s on one shared H100.", "relaxations with a learned potential, and not DFT, 2 runs (141 to 146 atoms): 2 to 3 s each on one shared H100.", "rev-vdW-DF2 relaxation of a slab in our DFT code, 8 runs (141 to 146 atoms): 270 to 984 s each on 16 vCPUs (AMD EPYC, Intel Xeon).", "rev-vdW-DF2 single point on a slab in our DFT code, with a search for lower electronic states, 5 runs (141 to 146 atoms): 96 to 2,283 s each on 16 vCPUs (AMD EPYC, Intel Xeon).", "a search for a fragment's poses with the learned potential PET-MAD (104 atoms): 499 s on 16 vCPUs (Intel Xeon).", "a search for a fragment's poses among spectators with the learned potential PET-MAD (146 atoms): 525 s on 16 vCPUs (AMD EPYC).", "r²SCAN+rVV10 single point on a slab in our DFT code, with a search for lower electronic states, 2 runs (141 to 146 atoms): 347 to 408 s each on 16 vCPUs (AMD EPYC).", "optB88-vdW single point on a slab in our DFT code, with a search for lower electronic states, 2 runs (141 to 146 atoms): 120 to 267 s each on 16 vCPUs (AMD EPYC, Intel Xeon).", "RPBE single point on a slab in our DFT code, with a search for lower electronic states, 2 runs (141 to 146 atoms): 74 to 180 s each on 16 vCPUs (AMD EPYC, Intel Xeon).", "rev-vdW-DF2 force constants of an adsorbate by finite differences in our DFT code (146 atoms): 1,685 s on 16 vCPUs (Intel Xeon)."]}